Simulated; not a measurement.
{"formula": "C9H10Br2N2O3", "space_group": "P-1", "property": "effective masses", "method": {"name": "r²SCAN+rVV10 without spin–orbit coupling or phonons, as the bare bands' conductivity masses, averaged over each edge's carriers at 300 K", "program": "The DFT code and BoltzTraP2 26.3.1"}, "notes": ["A carrier's mass is the harmonic mean over directions.", "The distance to the next band is the least at one k-point, among the states within 0.1 eV of the edge.", "A density-of-states mass gives the effective density of states at 300 K, and can lie under the conductivity mass where a band isn't parabolic.", "Values are capped at 50 mₑ. A heavier mass is only rough, and the interpolation's noise can make it far too light.", "Coordinates of k are in the reciprocal axes of the conventional cell.", "The remaining notes are on the crystal's structure and ground state.", "In a crystal of molecules, the gap in r²SCAN+rVV10 was typically 35 to 45% narrower than by G₀W₀ in our tests."], "structure": {"cell": {"a": 7.628, "b": 9.23, "c": 8.896, "alpha": 105.49, "beta": 106.85, "gamma": 95.17}, "sites": [["C", "2i", 0.0084, 0.1996, 0.3627], ["C", "2i", 0.1714, 0.8707, 0.6261], ["C", "2i", 0.1996, 0.2465, 0.945], ["C", "2i", 0.2586, 0.7615, 0.5208], ["C", "2i", 0.2717, 0.5303, 0.0291], ["C", "2i", 0.3896, 0.65, 0.1604], ["C", "2i", 0.4339, 0.4291, 0.2124], ["C", "2i", 0.4933, 0.5865, 0.2759], ["C", "2i", 0.4961, 0.3125, 0.2874], ["H", "2i", 0.0589, 0.2229, 0.9501], ["H", "2i", 0.1443, 0.9666, 0.5772], ["H", "2i", 0.1911, 0.1476, 0.2552], ["H", "2i", 0.1565, 0.6994, 0.4007], ["H", "2i", 0.192, 0.2461, 0.8206], ["H", "2i", 0.2689, 0.9222, 0.7515], ["H", "2i", 0.2516, 0.5493, 0.5733], ["H", "2i", 0.2753, 0.1595, 0.9778], ["H", "2i", 0.3713, 0.8275, 0.5016], ["H", "2i", 0.403, 0.3528, 0.6062], ["O", "2i", 0.0675, 0.1023, 0.2583], ["O", "2i", 0.0906, 0.3302, 0.4412], ["O", "2i", 0.3974, 0.1836, 0.2491], ["N", "2i", 0.2976, 0.3958, 0.0599], ["N", "2i", 0.3343, 0.6508, 0.5982], ["Br", "2i", 0.1012, 0.543, 0.8387], ["Br", "2i", 0.3952, 0.8573, 0.1806]], "relaxed_in": "r²SCAN+rVV10", "starting_structure": "a measured one from the Crystallography Open Database"}, "values": {"electron_mass_mₑ": 12, "electron_masses_by_direction_mₑ": {"at 14° from b": 6.7, "at 26° from [10−1]": 18, "at 15° from the normal to the bc plane": 20}, "electron_density_of_states_mass_mₑ": 9.4, "effective_density_of_conduction_states_at_300_K_per_cm3": 7.2e+20, "conduction_bottom_at": "near k = (0.35, 0.05, −0.19)", "distance_to_the_next_conduction_band_eV": 0.03, "hole_mass_mₑ": 12, "hole_masses_by_direction_mₑ": {"at 13° from [101]": 5.8, "at 18° from a": 16, "normal to the ac plane": "over 50"}, "hole_density_of_states_mass_mₑ": 9.2, "effective_density_of_valence_states_at_300_K_per_cm3": 7e+20, "valence_top_at": "Γ", "distance_to_the_next_valence_band_eV": 0.06}, "ground_state": {"method": "r²SCAN+rVV10", "program": "dft", "energy_above_hull_meV_per_atom": 271, "magnetic_order": "none"}, "notes_on_the_results": {"notes": ["Holes, whose edge lies at Γ: 5.76 mₑ at 13° from [101], 15.7 at 18° from a and 94 normal to the ac plane, with a harmonic mean of 12.1. Their density-of-states mass, with all bands and valleys, is 9.19 mₑ. At the edge's own wavevector, the next band lies 0.30 eV lower. Among the states within 0.1 eV of the edge, that vertical distance falls to about 0.06 eV.", "The remaining notes are on the crystal's structure and ground state.", "Its volume ends 6% smaller than in the measured structure from which it began. The calculation leaves out thermal and zero-point expansion."], "on_the_method": {"known_error": "We have no test on crystals of molecules or on bands as narrow as its electrons' and holes', whose masses depend strongly on the functional, and whose real carriers often hop as small polarons."}}, "run_times": {"this_property": ["r²SCAN+rVV10 single point with band energies, 5 runs (52 atoms, 18 k-points): from 5 s (bands at 1 k-point) to 46 s (bands at 320 k-points) on 16 vCPUs, summing to 2.7 min.", "BoltzTraP2, band interpolation and Boltzmann transport (52 atoms, 4 bands, 328 irreducible k-points): 2 s on 4 vCPUs (Intel Xeon).", "Together these used 44 vCPU-minutes."]}}